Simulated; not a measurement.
{"step": "the N vacancy + H₂ → 2 H on its cations, in a cell of charge +1", "site": "a vacancy of N", "place": "6.2 Å into the GaN from interface 2, the N face, (000-1), of GaN under Al₂SiO₅", "stack": "Al₂SiO₅ on GaN(0001)", "series": ["the reactions of one N vacancy (at N61, a vacancy of N) in a stack of Al₂SiO₅ on GaN(0001), by the reagent", "the step the N vacancy + H₂ → 2 H on its cations, in a cell of charge +1, at the N vacancy of GaN in a stack of Al₂SiO₅ on GaN(0001), by its depth at interface 1, the Ga face, (0001), of GaN under Al₂SiO₅"], "model": "The clean cell has 275 atoms and is 11.5 × 11.5 Å in the plane. It repeats 13 Å of GaN and 11 Å of amorphous Al₂SiO₅, with no vacuum. The cell is a periodic stack of 13 Å of GaN(0001), at its own r²SCAN lattice in the plane, and 11 Å of amorphous Al₂SiO₅, of about 2.8 g/cm³. The channel's two faces have 14 Ga–O, 7 N–Al, 5 N–Si, 3 N–H and 1 Ga–H bonds. The film has just enough oxygen to close every shell. The learned potentials NEP89 and PET-MAD melted the film and cooled it over about 110 ps, with restraints that kept the faces' chosen bonds, the layers and a small dipole, and kept it from crystallising. It was chosen from several such quenches for a clean gap and a weak field in the channel, in r²SCAN. r²SCAN made and undid 12 defects in it, to let it settle, and relaxed its atoms and its period. A real interface has many local structures, and this is only one model.", "method": "Plane-wave PAW DFT in our DFT code, with waves that fade out about a cutoff of 510 eV and end at 561, the one k-point (¼, ¼, ¼) and 0.01 eV of Gaussian smearing. A model of springs sketched routes for this step, with its possible partners and the sides from which they meet. A learned potential followed those, and proposed 4 routes. The meta-GGA r²SCAN took a single point at each one's top, and relaxed the ends of each, with all atoms free in a fixed lattice. It ran a climbing-image nudged elastic band of five inner images on 3 of them, and the one with about the lowest top is given, with a preference for the named bonds and for low ends. The screened hybrid HSE06 then relaxed that route's ends and band again. The values in the double range-separated hybrid HISS are single points on HSE06's structures. A charge's periodic images are removed by this study's own solution of Komsa and Pasquarello's model for layered dielectrics. A band edge is the bulk's in the same functional, lined up by the potential in its layer. Every functional's start, top and end were solved with a search for lower electronic states. This is one step at one site of one model, and another mechanism can be lower. The energies have no vibrations, tunnelling or temperature.", "known_errors": "Against 10 measured activation energies of H₂'s reaction with dangling bonds and of the H's loss, with zero-point terms, HSE06 was 0.35 eV off on average (16% of their size). That missed our marks, but beat predicting no change between like cases. The others' mean misses were: HISS 0.36 eV (17%), r²SCAN 0.39 eV (18%). At the Si and Ge of a channel, its barriers counted from H₂ in the gas were on average 0.33 eV too low (21%), and its energies to free an H atom 0.48 eV too high (18%). Some of the measured barriers count from H₂ dissolved in the oxide, which could move that first error by 0.1 eV (6%) either way. Those are all in Si, SiGe, SiC or SiO₂, and no other material's, passivant's or step's energy was checked. In 162 cases drawn at random, a wider search from another seed found a top over 0.1 eV lower in r²SCAN for 11, by up to 1.05 eV (65% of its barrier). In 124 cases, VASP's r²SCAN barrier on the same structures differed by 0.01 eV on average (0.9%).", "notes": ["In HSE06 and r²SCAN the start's H₂ is stretched, so it is bound to the site and not free.", "In HSE06 the start lies under 0.03 eV below the top, and so is hardly a minimum.", "In r²SCAN the start reacted as it relaxed, so it was relaxed again with Ga88–H276, Ga76–H276 and Ga77–H276 held apart, at about a learned potential's distance. It is no minimum, and energies that count from it depend on that distance.", "In r²SCAN the program warned that the band's barrier is doubtful.", "In r²SCAN no point of the path is higher than its start, which stands for the top."], "conventions": "The reaction energy is the end's less the start's. Each is this route's own local minimum, with the reactants or the products side by side, and their lowest form can lie well under it. Atoms keep their numbers in the clean stack, but for added ones and the site's own H, which follow those, and z runs across the layers. Each near atom is given in one periodic image, so a bond may cross the cell's edge. An IAO charge is an atom's charge in our DFT code's intrinsic atomic orbitals. This thin cell's gap is wider than the bulk's, so it can hold a carrier on atoms that it would leave in a thick layer.", "bonds_in_HSE06": {"broken": ["Ga46–Ga88", "H276–H277"], "formed": ["Ga46–H277", "Ga88–H277"]}, "barrier_eV": {"HSE06": 0.0, "HISS": 0.01, "r²SCAN": 0.0}, "reverse_barrier_eV": {"HSE06": 1.92, "HISS": 2.12, "r²SCAN": 1.97}, "reaction_energy_eV": {"HSE06": -1.92, "HISS": -2.1, "r²SCAN": -1.97}, "agreement_of_the_functionals": {"spread_of_the_barrier": "0.01 eV, where HSE06's barrier is 0.00 eV", "all_give_the_reaction_energy_one_sign": true}, "paths": {"HSE06": {"distance_along_it_angstrom": [0.0, 0.26, 0.61, 0.96, 1.32, 1.67, 2.01], "uncorrected_energy_eV": [0.0, 0.0, -0.14, -0.84, -1.54, -1.84, -1.92], "lengths_angstrom": {"Ga46–Ga88": [2.77, 2.78, 2.87, 2.97, 3.09, 3.2, 3.27], "Ga46–H277": [2.41, 2.28, 2.08, 1.91, 1.78, 1.73, 1.71], "Ga76–H276": [1.95, 1.91, 1.84, 1.77, 1.72, 1.7, 1.71], "Ga77–H276": [1.96, 1.93, 1.87, 1.8, 1.74, 1.71, 1.72], "Ga88–H276": [3.07, 2.98, 2.93, 2.99, 3.02, 2.96, 2.83], "Ga88–H277": [2.39, 2.26, 2.05, 1.88, 1.77, 1.72, 1.7], "H276–H277": [0.81, 0.85, 1.08, 1.43, 1.74, 1.87, 1.85]}}, "r²SCAN": {"distance_along_it_angstrom": [0.0, 0.4, 0.71, 1.11, 1.47, 1.85, 2.19], "uncorrected_energy_eV": [0.0, -0.04, -0.12, -0.81, -1.52, -1.88, -1.97], "lengths_angstrom": {"Ga46–Ga88": [2.76, 2.77, 2.83, 2.94, 3.07, 3.19, 3.26], "Ga46–H277": [2.49, 2.29, 2.13, 1.91, 1.79, 1.72, 1.7], "Ga76–H276": [1.99, 1.91, 1.85, 1.77, 1.72, 1.7, 1.7], "Ga77–H276": [2.0, 1.94, 1.88, 1.8, 1.74, 1.71, 1.71], "Ga88–H276": [3.2, 2.99, 2.93, 2.97, 3.02, 2.95, 2.83], "Ga88–H277": [2.51, 2.28, 2.1, 1.88, 1.77, 1.71, 1.7], "H276–H277": [0.8, 0.85, 1.01, 1.39, 1.71, 1.87, 1.86]}}}, "hydrogen's_vibrations_in_r²SCAN": {"moving_atoms_with_all_others_held": ["H276", "H277"], "harmonic_modes_per_cm": {"start": [398, 613, 806, 971, 1301, 3312], "top": [398, 613, 806, 971, 1301, 3312], "end": [587, 749, 828, 1294, 1597, 1615]}, "zero_point_energy_to_add_eV": {"barrier": {"H": 0.0, "D": 0.0}, "reverse_barrier": {"H": 0.045, "D": 0.032}, "reaction_energy": {"H": -0.045, "D": -0.032}}}, "rates": {"about": "Estimates as (kT/h) exp(−barrier/kT), with any zero-point term above, and with no entropy or tunnelling. They are for atoms that already lie as at that end, so the supply of a reactant isn't in them. A barrier under 0.15 eV has none, nor has a path with no top between its ends, or an end that is held or that lies over a dip. The isotope ratio is from the harmonic partition functions of the modes above. An error of 0.1 eV is a factor of 18 at 125 °C, and of 6 at 400 °C.", "reverse at 125 °C": {"log10_per_second": {"HSE06": -12.0, "HISS": -14.5}, "spread_in_decades": 2.5}, "reverse at 400 °C": {"log10_per_second": {"HSE06": -1.6, "HISS": -3.1}, "spread_in_decades": 1.5}}, "electrons_in_HSE06": {"gap of GaN, eV": 3.21, "start": {"iao_charges": {"H276": -0.01, "H277": 0.07, "Ga88": 0.54, "Ga76": 0.87, "Ga77": 0.86, "Ga46": 0.56}, "localised orbitals over the valence edge of GaN": [{"eV": 0.38, "spin": "both", "filling": 1.0, "largest_shares": {"Ga88": 0.15, "Ga46": 0.15, "H277": 0.12, "H276": 0.08}}, {"eV": 3.43, "spin": "both", "filling": 0.0, "largest_shares": {"H277": 0.12, "Ga77": 0.1, "Ga76": 0.1, "N63": 0.04}}]}, "top": {"iao_charges": {"H276": -0.05, "H277": 0.08, "Ga88": 0.55, "Ga76": 0.87, "Ga77": 0.87, "Ga46": 0.57}, "localised orbitals over the valence edge of GaN": [{"eV": 0.47, "spin": "both", "filling": 1.0, "largest_shares": {"Ga88": 0.14, "Ga46": 0.14, "H277": 0.13, "H276": 0.1}}, {"eV": 3.42, "spin": "both", "filling": 0.0, "largest_shares": {"H277": 0.13, "Ga77": 0.1, "Ga76": 0.09, "H276": 0.04}}]}, "end": {"iao_charges": {"H276": -0.18, "H277": -0.18, "Ga88": 0.8, "Ga76": 0.81, "Ga77": 0.81, "Ga46": 0.81}, "localised orbitals over the valence edge of GaN": [{"eV": 3.61, "spin": "both", "filling": 0.0, "largest_shares": {"Ga76": 0.06, "Ga77": 0.06, "H276": 0.06, "H277": 0.04}}]}}, "ends_in_HSE06": {"start": [{"atom": "H276", "bonds_angstrom": {"H277": 0.81}}, {"atom": "H277", "bonds_angstrom": {"H276": 0.81}}, {"atom": "Ga88", "bonds_angstrom": {"N73": 1.955, "N70": 1.962, "N103": 2.017, "Ga46": 2.767}, "bond_angles_degrees": [95.0, 95.7, 103.9, 104.9, 110.8, 144.6]}, {"atom": "Ga76", "bonds_angstrom": {"N75": 1.869, "N65": 1.887, "N91": 1.902}, "bond_angles_degrees": [117.1, 118.1, 118.9]}, {"atom": "Ga77", "bonds_angstrom": {"N63": 1.866, "N62": 1.89, "N92": 1.908}, "bond_angles_degrees": [117.0, 118.3, 118.5]}, {"atom": "Ga46", "bonds_angstrom": {"N43": 1.948, "N32": 1.973, "N31": 1.98, "Ga88": 2.767}, "bond_angles_degrees": [78.9, 103.3, 109.1, 109.6, 125.0, 125.7]}], "end": [{"atom": "H276", "bonds_angstrom": {"Ga76": 1.71, "Ga77": 1.716}, "bond_angles_degrees": [158.2]}, {"atom": "H277", "bonds_angstrom": {"Ga88": 1.705, "Ga46": 1.708}, "bond_angles_degrees": [146.7]}, {"atom": "Ga88", "bonds_angstrom": {"H277": 1.705, "N73": 1.903, "N70": 1.908, "N103": 1.937}, "bond_angles_degrees": [96.9, 97.3, 111.1, 112.4, 116.9, 121.2]}, {"atom": "Ga76", "bonds_angstrom": {"H276": 1.71, "N65": 1.906, "N91": 1.92, "N75": 1.933}, "bond_angles_degrees": [93.6, 93.8, 111.8, 112.9, 117.3, 125.9]}, {"atom": "Ga77", "bonds_angstrom": {"H276": 1.716, "N62": 1.91, "N92": 1.925, "N63": 1.929}, "bond_angles_degrees": [92.4, 94.3, 112.3, 112.3, 117.5, 126.6]}, {"atom": "Ga46", "bonds_angstrom": {"H277": 1.708, "N43": 1.907, "N32": 1.913, "N31": 1.917}, "bond_angles_degrees": [88.6, 109.0, 111.8, 112.3, 116.5, 117.2]}]}, "near_atoms_in_HSE06_angstrom": {"start": {"H277": [0.11, -0.1, 0.11], "H276": [0.57, -0.55, 0.61], "Ga76": [-0.88, -1.84, 0.44], "Ga77": [1.82, 0.96, 0.42], "Ga88": [-1.6, 1.56, 0.09], "Ga46": [-0.44, 0.44, -2.16], "N65": [0.57, -2.77, -0.33], "N92": [1.48, 0.85, 2.29], "N62": [2.81, -0.44, -0.36], "N91": [-0.79, -1.51, 2.31], "Ga106": [-0.34, 0.32, 2.86], "N103": [-1.61, 1.56, 2.1], "N75": [-2.57, -1.97, -0.35], "N31": [-0.78, -1.4, -2.82], "Ga83": [2.34, -2.23, 0.32], "N63": [1.9, 2.65, -0.37], "N32": [1.36, 0.84, -2.85], "N70": [-3.44, 1.09, -0.42], "N73": [-1.2, 3.41, -0.39], "N43": [-1.72, 1.67, -2.97], "N98": [2.32, -2.23, 2.27], "Ga107": [2.81, -0.47, 2.93], "Ga110": [0.59, -2.74, 2.99], "Ga58": [-1.23, 3.44, -2.34], "Ga108": [1.9, 2.67, 2.91], "Ga120": [-2.59, -1.99, 2.95], "Ga79": [0.14, -4.57, 0.3], "Ga80": [4.6, 0.08, 0.25], "Ga90": [-3.03, -3.79, 0.28], "Ga81": [3.69, 3.19, 0.25], "Ga16": [-0.77, -1.42, -4.76], "Ga17": [1.33, 0.84, -4.79], "Ga85": [-4.74, 2.37, 0.23], "Ga89": [-2.54, 4.65, 0.24], "N1": [-0.43, 0.32, -5.45]}, "top, those over 0.1 Å from the start": {"H277": [0.0, 0.0, 0.0], "H276": [0.5, -0.48, 0.5]}, "end, those over 0.1 Å from the start": {"H277": [-0.83, 0.8, -0.84], "H276": [0.25, -0.23, 0.25], "Ga76": [-0.71, -1.64, 0.42], "Ga77": [1.62, 0.79, 0.4], "Ga88": [-1.79, 1.73, 0.21], "Ga46": [-0.44, 0.42, -2.46], "N75": [-2.47, -1.9, -0.33], "N63": [1.83, 2.55, -0.35]}}, "other_routes_in_r²SCAN": ["Its top lies 0.11 eV over the given one's.", "Its top lies 0.11 eV over the given one's."], "in_a_second_code_eV": {"about": "r²SCAN single points on the same structures, over the start and uncorrected.", "VASP 6.6.1": {"top": 0.0, "end": -1.97}, "our DFT code": {"top": 0.0, "end": -1.97}}, "run_times": ["r²SCAN relaxation in our DFT code (275 atoms): 123 s on 16 vCPUs (AMD EPYC).", "r²SCAN single point with a search for lower states in our DFT code, 3 runs (275 to 276 atoms): 134 to 515 s each on 16 vCPUs (AMD EPYC, Intel Xeon).", "searches for saddles and their ends with a learned potential, and not DFT (276 atoms): 31 s on one shared H100.", "r²SCAN single point in our DFT code, 4 runs (276 atoms): 67 to 84 s each on 16 vCPUs (AMD EPYC, AMD EPYC 9755).", "r²SCAN relaxation of a reaction's end in our DFT code, 9 runs (276 atoms): 130 to 307 s each on 16 vCPUs (AMD EPYC, AMD EPYC 9755, Intel Xeon, Intel Xeon Platinum 8488C).", "r²SCAN elastic band in our DFT code, 3 runs (276 atoms): 367 to 1,664 s each on 16 vCPUs (AMD EPYC).", "HSE06 relaxation in our DFT code (275 atoms): 426 s on 16 vCPUs (AMD EPYC).", "HSE06 single point with a search for lower states in our DFT code (275 atoms): 43 s on one H200.", "HSE06 relaxation of a reaction's end in our DFT code, 2 runs (276 atoms): 563 to 666 s each on 16 vCPUs (Intel Xeon).", "HSE06 elastic band in our DFT code (276 atoms): 87 s on one H100.", "HSE06 single point with a search for lower states in our DFT code, 3 runs (276 atoms): 39 to 40 s each on one H100.", "HISS single point with a search for lower states in our DFT code, 4 runs (275 to 276 atoms): 54 to 75 s each on one H100.", "r²SCAN displacements of hydrogen in our DFT code, 2 runs (276 atoms): 478 to 597 s each on 16 vCPUs (Intel Xeon)."]}